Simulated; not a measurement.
{"formula": "Ti2VFe5B2", "space_group": "P4/mbm", "property": "Bader charges", "method": {"name": "r²SCAN, with Bader's analysis of the density", "program": "our DFT code", "known_error": "In our tests on over 100 crystals, our DFT code's and VASP's mean charges of an element differed by 0.01 e in the median, and by about 0.3 e at most, in perchlorates, where our DFT code's match a calculation with all the electrons."}, "notes": ["Sites are numbered by element in the order of the structure's list, and are given only where an element's atoms differ by 0.05 e or more.", "A Bader charge is not an oxidation state: in a salt it's usually smaller, and in an alloy it also counts how the atoms share the space.", "Our own script averages the atoms' charges, and gives any maximum of the density on a bond between two like atoms of a non-metal or metalloid to those atoms.", "Electrons between the atoms, as in an electride, count as an atom's unless the density has a maximum there.", "The remaining notes are on the crystal's structure and ground state.", "r²SCAN puts the magnetic metals Cr, Fe and Co too low in energy beside many of their compounds, so one that has been made can seem unstable, most of all where that element is among its competing phases."], "caution": "The crystal's structure or ground state is in some doubt; see the notes after the results.", "structure": {"cell": {"a": 8.538, "c": 2.839}, "sites": [["Ti", "4g", 0.1746, 0.6746, 0], ["V", "2a", 0, 0, 0], ["Fe", "2c", 0, 0.5, 0.5], ["Fe", "8j", 0.0691, 0.2148, 0.5], ["B", "4g", 0.3777, 0.8777, 0]], "relaxed_in": "r²SCAN", "starting_structure": "a calculated one from the Alexandria database"}, "values": {"mean_charges_e": {"Ti": 1.47, "V": 0.9, "Fe": -0.48, "B": -0.72}, "charges_of_unlike_sites_e": {"Fe1": -0.28, "Fe2": -0.54}, "mean_basin_volumes_Å3": {"Ti": 8.9, "V": 9.5, "Fe": 12.0, "B": 8.1}}, "ground_state": {"method": "r²SCAN", "program": "our DFT code", "energy_above_hull_meV_per_atom": 147, "magnetic_order": "ferrimagnetic", "kind_of_order_is_decided_in_this_method": false}, "notes_on_the_results": {"notes": ["The remaining notes are on the crystal's structure and ground state.", "The magnetic order is undecided, since the lowest states are too close to rank with confidence. DFT often gives a metal weak moments that the real one lacks, so this one's may not be real."]}, "run_times": {"this_property": ["Our DFT code, r²SCAN single point with Bader charges (20 atoms, 384 k-points, spin-polarised): 53 s on 16 vCPUs (AMD EPYC)."]}}